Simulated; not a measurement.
{"formula": "SrMgF4", "space_group": "Cmcm", "property": "surface energy and band edges", "of": {"face": "(0 0 1)", "termination": "half a plane of F, with SrMgF at 1.38 Å beneath it as cut"}, "method": {"name": "r²SCAN on a slab, with HSE06 for the band edges that are marked so", "program": "dft", "known_error": "In our tests on ten faces, ionisation energies were on average 0.4 eV off in HSE06 and 0.8 in r²SCAN, and up to 1.1 and 1.7 too low (MgO), and seven faces' affinities 0.3 and 0.4 eV off on average, and up to 0.9 and 1.2; the surface energy is untested."}, "notes": ["The band edges are the crystal's own, and leave out the face's states in the gap.", "The cut leaves half of one plane on each side, and a face that ends in a whole plane can have very different values.", "The slab is bare and stoichiometric. A learned potential (PET-OMat) chose its cut and starting positions, from which r²SCAN relaxed it, with its middle held. A reconstruction may have been missed.", "The remaining notes are on the crystal's structure and ground state.", "A real form can lie above another if it is made at high pressure or temperature. DFT can also misrank two forms, as r²SCAN puts rutile above anatase, and hcp Co above bcc.", "The gap of a halide in r²SCAN is typically 25 to 35% too narrow, by our tests."], "caution": "Some of these results are doubtful; see the notes after them.", "values": {"surface_energy_J_per_m2": null, "ionisation_energy_eV": 8.48, "electron_affinity_eV": 1.12, "ionisation_energy_hse06_eV": 9.57, "electron_affinity_hse06_eV": 0.88, "gap_at_face_eV": 6.68, "filled_surface_states_above_valence_top_eV": 0.35, "empty_surface_states_below_conduction_bottom_eV": 0.32, "tensile_surface_stress_averaged_over_directions_N_per_m": 1.9, "outer_atoms_move_out_from_slab_middle_A": {"F": {"least": -0.6, "greatest": -0.15}}}, "structure": {"cell": {"a": 4.031, "b": 14.581, "c": 5.511}, "sites": [["Sr", "4c", 0, 0.3358, 0.25], ["Mg", "4c", 0, 0.0904, 0.25], ["F", "4a", 0, 0, 0], ["F", "4c", 0, 0.6, 0.25], ["F", "8f", 0, 0.1873, 0.0014]], "relaxed_in": "r²SCAN", "starting_structure": "a calculated one from the Materials Project", "slab": {"atoms": 72, "thickness_A": 16.5, "surface_cell": {"a": 7.56, "b": 8.06, "gamma": 74.5}}}, "ground_state": {"method": "r²SCAN", "program": "dft", "energy_above_hull_meV_per_atom": 54, "magnetic_order": "none"}, "notes_on_the_results": {"notes": ["Relaxed in a learned potential, the crystal would itself distort in this face's cell. That may have lowered the surface energy by up to 0.19 J/m², so it isn't given as a value. The slab's free planes may have distorted too, so its other values are less sure.", "Relaxing forms new Mg–F bonds of 2.04 Å in place of severed ones.", "It moves F atoms by up to 2.2 Å, so the values are of a face that has rearranged, and may no longer end as it was cut.", "The lowest of the face's empty states lies only 1.45 eV under the vacuum level, and so may reach well outside the face.", "The gap is wider than any in our tests, so the band edges may be off by more than in those.", "The cut breaks 17.0 Sr–F (2.47 to 2.91 Å) and 6.8 Mg–F (1.91 to 1.97 Å) bonds per nm², besides 6.8 Sr–F (3.42 Å) contacts, for the two new faces together.", "The remaining notes are on the crystal's structure and ground state.", "Another structure of this formula, a measured one (COD 2012071) in space group P2_1, lies 38 meV per atom below the crystal."]}, "run_times": {"this_property": ["The learned potential PET-OMat, first guess at the structure, which DFT may not use (12 atoms): 7 s on 4 vCPUs (AMD EPYC).", "The learned potential PET-OMat, screening and relaxations of candidate slabs, 3 runs (at most 128 atoms): from 79 s (1 face) to 11 min (15 faces) on 16 vCPUs, summing to 15 min.", "r²SCAN relaxation in a fixed cell, 6 runs (cell with vacuum): from 11 s (24 atoms, 12 k-points, 6 steps) to 57 s (108 atoms, 6 k-points, 5 steps) on 16 vCPUs, summing to 2.9 min.", "r²SCAN single point, 7 runs: from 8 s (12 atoms, 96 k-points) to 54 s (72 atoms, 3 k-points, cell with vacuum) on 4 vCPUs (Intel Xeon), summing to 2.7 min.", "r²SCAN single point, 5 runs (cell with vacuum): from 14 s (48 atoms, 4 k-points) to 59 s (72 atoms, 8 k-points) on 16 vCPUs, summing to 2.6 min.", "r²SCAN single point with band energies, 3 runs (cell with vacuum): from 39 s (36 atoms, 20 k-points, bands at 33 k-points) to 2.1 min (108 atoms, 8 k-points, bands at 18 k-points) on 16 vCPUs (Intel Xeon), summing to 4.1 min.", "r²SCAN single point with band energies, 2 runs (12 atoms, bands at 1 k-point): 6 s (36 k-points) and 7 s (48 k-points) on 4 vCPUs (Intel Xeon).", "HSE06 single point with band energies (12 atoms, 36 k-points, bands at 1 k-point): 9 s on 16 vCPUs (Intel Xeon).", "HSE06 single point, 3 runs (cell with vacuum): from 20 s (24 atoms, 9 k-points) to 69 s (48 atoms, 4 k-points) on 16 vCPUs (Intel Xeon), summing to 2.5 min.", "Together these used 7.5 vCPU-hours.", "These runs were for 3 cuts of its faces together."]}}